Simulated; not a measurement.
{"series": "The midpoint of the slip by 1/3[1 -1 0 0] on (0 0 0 1) in hcp Co(1−x)Ir(x)", "what_changes": "the composition", "about": "These values are gathered from the members' own records, and the series may have further members that aren't given here. A pair of members is compared in the methods that have both. The methods disagree on it if two put it in opposite orders, each by more than any stated margin, and it's otherwise too close to tell if one is within that margin. Signs are counted likewise. A percentage is null where the mean size is within the margin. Agreement between methods doesn't show that they're right.", "quantities": [{"quantity": "the fault's energy, in mJ/m²", "methods_and_checks": ["The energy of slip hasn't been checked against measurements."], "members": [{"member": "x = 0"}, {"member": "x = 0.083"}, {"member": "x = 0.167"}]}]}